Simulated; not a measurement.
{"property": "XPS core-level shifts at a defect", "host": "α-Al₂O₃", "formula": "Al2O3", "space_group": "R-3c", "defect": "Bi on a site of Al", "symbol": "Bi_Al(-2)", "charge": -2, "series": ["Core-level shifts of Bi in α-Al₂O₃", "Core-level shifts of the host's atoms around a guest on a site of Al in α-Al₂O₃"], "method": "Every value is calculated by DFT, and not measured, in the plane-wave PAW program VASP 6.6.1. The cell has 190 sites, on a lattice from r²SCAN in our DFT code, with one mean-value k-point, a cutoff of 410 eV and the PAW files Al_GW, Bi_d and O. The start is the lowest state of this charge in an earlier search of many sites, shapes and spins, in r²SCAN and HSE06. Its relaxation is in the meta-GGA r²SCAN, as a closed shell. That state's bonds, charges and core levels are used to choose at most three atoms, within 5.5 Å of the defect. On that structure, r²SCAN, the screened hybrid HSE06 and the GGA PBEsol give each one's binding energy as the difference of two total energies (ΔSCF), without and with a whole core hole. Its electron leaves the cell, the valence electrons relax, and the atoms and the other core electrons are held. The hole has no spin, and there is no spin–orbit coupling. Such an energy holds a constant of the PAW file, so only its shift is given, from a reference in the same supercell. Our own code aligns each cell with the perfect one by its far atoms' core levels, and takes out the potential of a charged defect's images, as Kumagai and Oba's point charges (Phys. Rev. B 89, 195205) in the crystal's calculated static permittivity. Bader charges are from critic2, with the smooth valence density summed in the whole density's basins, so they can differ from all-electron ones. The warm-ups start from neutral atoms' density, which in a charged cell draws a harmless warning from VASP's mixer (BRMIX).", "definitions": "A positive shift is to a higher binding energy. It's that between two peaks of one sample, with one Fermi level, in the limit of few defects. A defect that moves the Fermi level also moves all the peaks together, which isn't counted. A charged defect's own potential is counted, with no screening by free carriers or by a nearby defect of the other sign. The initial-state part is from the Kohn–Sham core level in the ground state, and the screening part is the rest, which is negative where the electrons screen the hole better than at the reference. The final state is the one that an SCF with a closed shell reached, and there are no satellites, widths or intensities. Few atoms lie beside a dilute defect, so a shift doesn't show that its peak could be seen. A small v is a vacancy.", "lab_check": "This method missed its lab check, whose mark was a mean miss of 25%. On 36 shifts of a host's atom with one or two known bonds changed, r²SCAN's mean miss was 0.63 eV, or 56% of the measured shifts' mean size (59% in HSE06 and 52% in PBEsol). Of the 34 that were measured at 0.3 eV or more, it gave 33 the right sign and 1 almost no shift, but it gave the smaller shift of Si–H in silicon the wrong sign. All are lines of O, C, Si, Ge or As, so no metal's line was checked, and none was measured at a lone defect in a bulk crystal. They are of the same bond at a surface, at an interface or in a film, where its strain, screening and charge differ. Our shift was too large in 13 of the 14 where our defect was charged (mostly O–H), and too small in 15 of the 22 where it was neutral. On 6 shifts between two forms of a guest, mostly in heavily doped or implanted samples, r²SCAN's mean miss was 2.55 eV (89%), with every sign right. Most of that miss is from two shifts in SiO₂ between forms of opposite charge, which it made about 2.5 times too large.", "known_error": "In our tests in r²SCAN, a cell about twice as large moved 35 shifts at 16 charged defects by a mean 0.02 eV (1.5% of their mean size) and at most 0.08, and 12 shifts at 6 neutral ones by a mean 0.04 eV (6%) and at most 0.15, at a deep defect in silicon. A cutoff of 600 eV with harder PAW files for the light elements moved 20 shifts by a mean 0.01 eV (0.7%). Like atoms' core levels in the perfect cells differ by up to 0.04 eV, and mostly by under 0.01, so a shift of under 0.1 eV means little. Searching 47 defects again, with three times the random moves, found a state that was over 0.1 eV lower at 5 of their 154 stable charges (3%), all in oxides.", "notes": ["Bi's PAW file holds its 5s and 5p shells frozen. It wasn't tested, but in our tests on gas molecules such files made W's and Pt's 4f shifts 31 and 4% larger than all-electron ΔSCF's in PySCF.", "In our tests on a few gas molecules, the frozen core of this PAW file for Al put two Al 2p shifts a mean 0.15 eV (12%) off all-electron ΔSCF's in PySCF."], "lines": [{"line": "Bi 4f", "atom": "Bi1", "which": "the defect's own Bi", "neighbours_in_r²SCAN": "6 O at 2.15 to 2.77 Å", "Bader_charge_in_r²SCAN_e": 0.74, "against": "the line of Bi_Al(+2) in the same crystal", "shift_eV": {"r²SCAN": -5.43, "HSE06": -5.66, "PBEsol": -5.14}, "agreement_between_methods": "The three methods agree on the sign. They span 0.52 eV, or 10% of their mean size.", "parts_in_r²SCAN_eV": {"initial_state": -5.42, "screening": -0.01}, "alignment_and_images_included_in_r²SCAN_eV": -1.33, "reference_sites_in_r²SCAN": [{"neighbours": "6 O at 2.01 to 2.12 Å", "Bader_charge_e": 2.61}]}, {"line": "O 1s", "atom": "O2", "which": "the O whose bonds the defect changes most, or one of several such, which is on or near a site of its own, 2.2 Å from the nearest part of the defect", "neighbours_in_r²SCAN": "3 Al at 1.81 to 1.91 Å, 1 Bi at 2.15 Å and 1 O at 2.28 Å", "Bader_charge_in_r²SCAN_e": -1.58, "against": "the line of O in the perfect crystal", "shift_eV": {"r²SCAN": -1.5, "HSE06": -1.48, "PBEsol": -1.43}, "agreement_between_methods": "The three methods agree on the sign. They span 0.07 eV, or 5% of their mean size.", "parts_in_r²SCAN_eV": {"initial_state": -1.09, "screening": -0.41}, "alignment_and_images_included_in_r²SCAN_eV": -0.49, "reference_sites_in_r²SCAN": [{"neighbours": "4 Al at 1.86 to 1.97 Å", "Bader_charge_e": -1.67}]}, {"line": "Al 2p", "atom": "Al8", "which": "the Al whose bonds the defect changes most, or one of several such, which is on or near a site of its own, 2.8 Å from the nearest part of the defect", "neighbours_in_r²SCAN": "6 O at 1.89 to 2.18 Å", "Bader_charge_in_r²SCAN_e": 2.45, "against": "the line of Al in the perfect crystal", "note": "With the hole the far atoms feel only part of the charge that they do of a hole in the perfect crystal (66% in r²SCAN, 65% in HSE06 and 63% in PBEsol). So some charge may have fallen towards that hole, or another final state may lie close by, and this shift is less sure.", "shift_eV": {"r²SCAN": -1.07, "HSE06": -0.95, "PBEsol": -1.05}, "agreement_between_methods": "The three methods agree on the sign. They span 0.12 eV, or 12% of their mean size.", "parts_in_r²SCAN_eV": {"initial_state": -0.46, "screening": -0.61}, "alignment_and_images_included_in_r²SCAN_eV": -0.48, "reference_sites_in_r²SCAN": [{"neighbours": "6 O at 1.86 to 1.97 Å", "Bader_charge_e": 2.51}]}], "structure_in_r²SCAN": {"shape": "One Bi lies 0.73 Å from a 6-fold site of Al, with 6 O at 2.15 to 2.77 Å.", "largest_force_eV_per_Å": 0.02, "triplet_above_the_closed_shell_at_this_structure_and_k_point_eV": 1.87, "nearest_and_most_shifted_atoms": {"columns": "atom, x, y and z (Å from the defect's middle), Bader charge (e), and initial-state shift (eV; Al 2p, Bi 4f and O 1s) from its own site in the perfect crystal, or for one of the defect's own atoms from its reference", "rows": ["Bi1 0.000 0.000 0.000 +0.74 -5.42", "O2 2.147 -0.111 0.137 -1.58 -1.09", "O3 -1.169 -1.804 0.137 -1.58 -1.09", "O4 -0.978 1.915 0.137 -1.58 -1.09", "O5 0.749 1.428 -2.254 -1.65 -1.73", "O6 0.862 -1.362 -2.254 -1.65 -1.73", "O7 -1.611 -0.066 -2.254 -1.65 -1.73", "Al8 0.000 0.000 2.808 +2.45 -0.46", "O9 0.826 -1.632 2.327 -1.70 -0.76", "O10 -1.826 0.101 2.327 -1.70 -0.76", "O11 1.001 1.532 2.328 -1.70 -0.76", "Al12 -0.009 2.738 -1.283 +2.51 -0.70", "Al13 2.375 -1.362 -1.283 +2.51 -0.70", "Al14 -2.366 -1.376 -1.283 +2.51 -0.70", "Al15 2.488 1.441 1.005 +2.50 -0.59", "Al16 -2.492 1.434 1.005 +2.50 -0.59", "Al17 0.000 0.000 -3.227 +2.52 -1.13", "O18 3.968 -1.476 0.098 -1.66 -0.98"]}, "references": {"Bi_Al(+2)": "One Bi lies on a 6-fold site of Al, with 6 O at 2.01 to 2.12 Å."}, "primitive_cell_Å": ["-4.7596 0.0000 0.0000", "2.3798 -4.1219 0.0000", "-2.3798 1.3740 4.3321"], "supercell_matrix": [[-2, -3, -1], [0, 2, -1], [3, 0, -1]], "nearest_image_Å": 12.7}, "run_times": ["r²SCAN relaxation in VASP, with core levels and a triplet's single point, 2 runs (190 atoms): 604 to 1,005 s each on 16 vCPUs (AMD EPYC, Intel Xeon).", "r²SCAN relaxation of the perfect cell in VASP, with core levels and Bader charges (190 atoms): 284 s on 16 vCPUs (AMD EPYC).", "r²SCAN single point in VASP, and its Bader charges in critic2, 3 runs (190 atoms): 145 to 226 s each on 16 vCPUs (AMD EPYC).", "r²SCAN single points without a core hole and with each, in VASP, from a semilocal warm-up, 4 runs (190 atoms): 305 to 630 s each on 16 vCPUs (AMD EPYC).", "HSE06 single point without a core hole, in VASP, from a semilocal warm-up, 3 runs (190 atoms): 812 to 979 s each on 16 vCPUs (AMD EPYC).", "HSE06 single point with a core hole, in VASP, from a semilocal warm-up, 6 runs (190 atoms): 1,090 to 1,548 s each on 16 vCPUs (AMD EPYC, Intel Xeon).", "PBEsol single points without a core hole and with each, in VASP, from a semilocal warm-up, 4 runs (190 atoms): 177 to 490 s each on 16 vCPUs (AMD EPYC, Intel Xeon).", "PBEsol single point without a core hole, in VASP, from a semilocal warm-up (190 atoms): 63 s on 16 vCPUs (Intel Xeon)."]}